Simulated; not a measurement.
{"formula": "ZnPtF6", "space_group": "R-3", "property": "relaxed structure and formation energy", "method": {"name": "r²SCAN", "program": "our DFT code", "known_error": "On oxides and halides in our tests, it missed measured formation enthalpies by 0.07 eV per atom and volumes by 1% on average. Its competing phases and elements may have used any of our builds. Put on one zero, their energies agreed within 0.13 meV per atom in nine of ten, but about one magnetic run in fifty ended in another state."}, "notes": ["The values with spin–orbit coupling rest on a further run, with no atom moved. All the others leave it out. In our tests on six compounds, our DFT code and VASP differed by 0.01 eV per atom on average in the coupling's effect on the formation energy.", "The hull is built from a list of measured and predicted phases of these elements, in the same method. Most of those were relaxed by a learned potential and then loosely by DFT, which in a few left the potential's cell as it was.", "In our tests the cohesive energies of 22 transition metals missed by 0.4 eV per atom on average, and a compound carries its elements' errors in proportion.", "The formation energy is relative to hcp Zn, fcc Pt and F₂ molecules.", "Our list of phases has no other structure of this formula, so none was compared.", "In our tests on compounds of Rh, Ir, Pd, Pt or Au with oxygen or a halogen, the gap in r²SCAN was typically 30 to 50% narrower than HSE06's, which may itself be too wide.", "With spin–orbit coupling a gap in r²SCAN is usually too narrow, so it needn't be nearer the real one than the gap without."], "values": {"formation_energy_eV_per_atom": -1.957, "energy_above_hull_meV_per_atom": 0, "cohesive_energy_eV_per_atom": 3.51, "band_gap_eV": 2.71, "gap_is_direct": true, "least_direct_gap_eV": 2.71, "density_g_per_cm3": 6.32, "volume_Å3_per_atom": 12.29, "magnetic_order": "none", "formation_energy_with_spin_orbit_eV_per_atom": -1.976, "band_gap_with_spin_orbit_eV": 2.6, "least_direct_gap_with_spin_orbit_eV": 2.6, "dimensions_of_bonding": 3, "is_polar": false, "nearest_neighbours_Å": {"Pt–F": 1.95, "Zn–F": 2.02}, "neighbours": {"Zn": "6 F at 2.02 Å [ZnF₆ octahedron]", "Pt": "6 F at 1.95 Å [PtF₆ octahedron]", "F": "1 Pt at 1.95 Å and 1 Zn at 2.02 Å (Pt–F–Zn 136°)"}, "shortest_distances_of_other_pairs_Å": {"Zn–Pt": 3.68}, "lowest_mixture_of_other_formulas": [{"formula": "PtF4", "space_group": "Fdd2", "share_of_atoms": 0.625, "formation_energy_eV_per_atom": -1.44, "structure_is_from": "the Materials Project"}, {"formula": "ZnF2", "space_group": "P4_2/mnm", "share_of_atoms": 0.375, "formation_energy_eV_per_atom": -2.591, "structure_is_from": "the Materials Project"}], "energy_above_that_mixture_meV_per_atom": -85}, "measured": ["Measured at an unlisted temperature: a = 4.980 Å and c = 13.820 Å (Wilhelm and Hoppe, Zeitschrift für anorganische und allgemeine Chemie 414, 130, 1975; COD 1536605). The relaxed volume is 0.6% smaller. In the measured cell, the relaxed fractional coordinates put every atom within 0.20 Å of its measured place. One Zn atom's 6 nearest F in the measured crystal lie at a mean of 1.96 Å, and in the relaxed one the same atoms lie at a mean of 2.02 Å. One Pt atom's 6 nearest F in the measured crystal lie at a mean of 1.89 Å, and in the relaxed one the same atoms lie at a mean of 1.95 Å. Either the calculation or the measurement may be at fault, since published coordinates are often much less sure than the cell.", "Measured: density 6.31 g/cm³ (LiSbF6 type, powder).", "Measured: volume 12.37 Å³/atom (diffraction)."], "structure": {"cell": {"a": 4.97, "c": 13.79}, "sites": [["Zn", "3a", 0, 0, 0], ["Pt", "3b", 0, 0, 0.5], ["F", "18f", 0.0084, 0.3555, 0.2489]], "relaxed_in": "r²SCAN", "before_relaxation": {"source": "a measured one from the Crystallography Open Database", "space_group": "R-3", "cell": {"a": 4.98, "c": 13.82}, "sites": [["Zn", "3a", 0, 0, 0], ["Pt", "3b", 0, 0, 0.5], ["F", "18f", 0.0143, 0.3957, 0.2517]]}}, "notes_on_the_results": {"notes": ["DFT reaches this structure both by itself and after a learned potential has taken the relaxation's first steps. No distortion of lower symmetry was looked for, except any that an order of spins or orbitals brings, so the crystal may be unstable against one.", "Through its 6 F, Zn shares corners with 6 Pt. Through its 6 F, Pt shares corners with 6 Zn.", "The relaxed crystal is itself among the listed phases, one from the Materials Project, and the Materials Project or the COD lists a sample in its space group.", "No moments survive from a start with parallel spins.", "The band gap is direct, at the zone-boundary point k = (0, 0.5, 1). Here k is in the reciprocal axes of the conventional cell."]}, "run_times": {"relaxation_and_ground_state": ["Our DFT code, r²SCAN single point, 4 runs (8 atoms): from 4 s (4×4×4 k-mesh) to 7 s (432 k-points) on 4 vCPUs (AMD EPYC), summing to 23 s.", "Our DFT code, r²SCAN relaxation, 2 runs (8 atoms, 6 steps): 5 s (4×4×4 k-mesh) and 6 s (100 k-points) on 4 vCPUs (AMD EPYC).", "Our DFT code, r²SCAN single point with band energies, 3 runs (8 atoms, 98 k-points): from 5 s (bands at 30 k-points) to 8 s (bands at 138 k-points) on 4 vCPUs (AMD EPYC), summing to 18 s.", "Our DFT code, r²SCAN+SOC single point with band energies (8 atoms, 4×4×4 k-mesh, bands at 8 k-points): 6 s on 4 vCPUs (AMD EPYC).", "Our DFT code, r²SCAN+SOC single point with band energies (8 atoms, 4×4×4 k-mesh, with a search for the band edges over many further k-points): 6 s on 16 vCPUs (AMD EPYC).", "Together these used 5.5 vCPU-minutes."]}}